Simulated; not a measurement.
{"formula": "CrSb(PO4)2", "space_group": "P2_1/m", "property": "relaxed structure and formation energy", "method": {"name": "r²SCAN+U (U = 1 eV on Cr)", "program": "dft", "known_error": "On oxides and halides with a U in our tests, it missed measured formation enthalpies by 0.03 eV per atom and volumes by 1% on average. Its competing phases and elements may have used any of our builds. Put on one zero, their energies agreed within 0.13 meV per atom in nine of ten, but about one magnetic run in fifty ended in another state."}, "notes": ["The values with spin–orbit coupling rest on a further run, with no atom moved and the spins started along c. All the others leave it out.", "The hull is built from a list of measured and predicted phases of these elements, in the same method. Most of those were relaxed by a learned potential and then loosely by DFT, which in a few left the potential's cell as it was.", "The energies of the metals with a U, and of O₂, F₂ and Cl₂, each have a shift that is fitted to measured formation enthalpies.", "A label such as P1 counts that element's sites, in the structure's order.", "The formation energy is relative to Cr's fitted energy, rhombohedral Sb, black P (measured enthalpies usually start from red P or else from white P, which lies higher) and O₂'s fitted energy.", "Its gap is called direct or indirect in the zone of the magnetic cell, which is twice as large as the crystal's primitive cell and folds its bands.", "In our tests on oxides, the gap in r²SCAN with a U missed measured ones by 0.5 eV on average, and was about as often too wide as too narrow.", "r²SCAN+U can choose the wrong magnetic order, or give one to a crystal that really has none."], "structure": {"cell": {"a": 4.828, "b": 5.802, "c": 10.993, "beta": 100.65}, "sites": [["Cr", "2e", 0.0476, 0.25, 0.3037], ["Sb", "2e", 0.4941, 0.25, 0.7704], ["P", "2e", 0.5609, 0.25, 0.126], ["P", "2e", 0.8854, 0.25, 0.5706], ["O", "2e", 0.2082, 0.25, 0.6126], ["O", "2e", 0.2805, 0.25, 0.1702], ["O", "2e", 0.5434, 0.25, 0.9904], ["O", "2e", 0.8181, 0.25, 0.4305], ["O", "4f", 0.2469, 0.5461, 0.8062], ["O", "4f", 0.244, 0.537, 0.3744]], "relaxed_in": "r²SCAN+U (U = 1 eV on Cr)", "before_relaxation": {"source": "a calculated one from the Materials Project", "space_group": "P2_1/m", "cell": {"a": 4.95, "b": 5.893, "c": 10.891, "beta": 95.57}, "sites": [["Cr", "2e", 0.0722, 0.25, 0.2982], ["Sb", "2e", 0.4551, 0.25, 0.7663], ["P", "2e", 0.6195, 0.25, 0.1223], ["P", "2e", 0.8814, 0.25, 0.5724], ["O", "2e", 0.1916, 0.25, 0.6088], ["O", "2e", 0.3369, 0.25, 0.1686], ["O", "2e", 0.6222, 0.25, 0.9851], ["O", "2e", 0.8279, 0.25, 0.432], ["O", "4f", 0.2011, 0.5472, 0.8115], ["O", "4f", 0.2553, 0.5404, 0.3684]]}}, "values": {"formation_energy_eV_per_atom": -2.214, "energy_above_hull_meV_per_atom": 83, "band_gap_eV": 2.89, "gap_is_direct": true, "least_direct_gap_eV": 2.89, "density_g_per_cm3": 3.99, "volume_Å3_per_atom": 12.61, "magnetic_order": "antiferromagnetic", "kind_of_order_is_decided_in_this_method": true, "net_moment_μB_per_formula_unit": 0.0, "formation_energy_with_spin_orbit_eV_per_atom": -2.21, "band_gap_with_spin_orbit_eV": 2.88, "dimensions_of_bonding": 3, "is_polar": false, "nearest_neighbours_Å": {"P–O": 1.48, "Cr–O": 1.93, "Sb–O": 2.01}, "neighbours": {"Cr": "6 O at 1.93 to 2.06 Å [CrO₆ octahedron, angles 70 to 113°]", "Sb": "6 O at 2.01 to 2.53 Å", "P1 and P2": "4 O at 1.48 to 1.60 Å", "O1": "1 P at 1.54 Å and 1 Sb at 2.01 Å (P–O–Sb 139°)", "O2 and O4": "1 P at 1.51 to 1.52 Å and 1 Cr at 1.93 to 2.01 Å (P–O–Cr 134 to 152°)", "O3": "1 P at 1.48 Å and 1 Sb at 2.39 Å (P–O–Sb 178°)", "O5": "1 P at 1.60 Å, 1 Cr at 2.06 Å and 1 Sb at 2.17 Å", "O6": "1 P at 1.56 Å, 1 Cr at 2.00 Å (P–O–Cr 128°) and 1 Sb at 2.53 Å"}, "shortest_distances_of_other_pairs_Å": {"Cr–Sb": 3.83}, "lowest_mixture_of_other_formulas": [{"formula": "CrPO4", "space_group": "Imma", "share_of_atoms": 0.5, "formation_energy_eV_per_atom": -2.47, "structure_is_from": "the Materials Project"}, {"formula": "SbPO4", "space_group": "P2_1/m", "share_of_atoms": 0.5, "formation_energy_eV_per_atom": -2.124, "structure_is_from": "the Materials Project"}], "energy_above_that_mixture_meV_per_atom": 83}, "notes_on_the_results": {"notes": ["DFT reaches this structure both by itself and after a learned potential has taken the relaxation's first steps. No distortion of lower symmetry was looked for, except any that an order of spins or orbitals brings, so the crystal may be unstable against one.", "Through its 6 O, Cr shares an edge with 1 P, and corners with 4 Sb and 4 P. Through its 6 O, Sb shares an edge with 1 P, and corners with 4 Cr and 4 P. Through its 4 O, P1 shares an edge with 1 Cr, and corners with 1 Cr and 3 Sb. Through its 4 O, P2 shares an edge with 1 Sb, and corners with 3 Cr and 1 Sb.", "No other structure of this formula was found to lie lower.", "Occupations of the d shells' natural orbitals, out of 1 for each spin, with U = 1 eV on Cr: Cr, majority 0.98 × 3, 0.28, 0.27 and minority 0.22, 0.20, 0.09 × 2, 0.08."]}, "run_times": {"relaxation_and_ground_state": ["The learned potential PET-OMat, first guess at the structure, which DFT may not use (24 atoms): 19 s on 4 vCPUs (AMD EPYC).", "r²SCAN+U single point, 17 runs (spin-polarised): from 6 s (24 atoms, 36 k-points, light settings) to 28 s (48 atoms, 70 k-points) on 16 vCPUs (AMD EPYC), summing to 3.5 min.", "r²SCAN+U single point, 3 runs (24 atoms, light settings): from 18 s (36 k-points) to 25 s (32 k-points, spin-polarised) on 4 vCPUs (AMD EPYC), summing to 67 s.", "r²SCAN+U relaxation, 3 runs (24 atoms, spin-polarised): from 10 s (24 k-points, 2 steps) to 25 s (36 k-points, 9 steps) on 16 vCPUs (AMD EPYC), summing to 56 s.", "r²SCAN+U single point with band energies, 4 runs (48 atoms, spin-polarised): from 19 s (12 k-points, bands at 12 k-points) to 53 s (70 k-points, bands at 57 k-points) on 16 vCPUs (AMD EPYC), summing to 2.5 min.", "r²SCAN+U+SOC single point with band energies (48 atoms, 12 k-points, bands at 12 k-points): 60 s on 16 vCPUs (AMD EPYC).", "Together these used 2.2 vCPU-hours."]}}